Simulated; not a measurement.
{"formula": "C15H12MoN2O6", "space_group": "P-1", "property": "electric field gradients and quadrupole couplings", "method": {"name": "r²SCAN+rVV10", "program": "dft", "known_error": "In our tests on 74 crystals, 83 quadrupole couplings of various elements lay typically 10% from the measured ones, and within 25% four times in five, though small ones can be far off."}, "notes": ["The gradients are for atoms at rest. Vzz is the tensor's principal value of largest size. A coupling is the size of eQVzz/h, for the isotope's tabulated quadrupole moment Q (Stone, IAEA, INDC(NDS)-0833, 2021). A site's number counts its element's sites in the structure's order.", "Our tests had no ²H, and no ¹⁴N in a molecule. Where water or a CH₃, NH₃ or NH₄ group turns, a measured coupling is an average, and can be far smaller."], "caution": "Some of these results are doubtful; see the notes after them.", "values": {"sites": {"N1": {"Vzz_1e21_V_per_m2": 4.81, "asymmetry": 0.94, "Vzz_axis": "at 52° to its shortest bond (to C)", "isotope": "14N", "quadrupole_coupling_size_MHz": 2.38, "highest_NQR_line_MHz": 2.34}, "N2": {"Vzz_1e21_V_per_m2": 8.47, "asymmetry": 0.8, "Vzz_axis": "at 52° to its shortest bond (to C)", "isotope": "14N", "quadrupole_coupling_size_MHz": 4.19, "highest_NQR_line_MHz": 3.98}, "H1": {"Vzz_1e21_V_per_m2": 2.69, "asymmetry": 0.07, "isotope": "2H", "quadrupole_coupling_size_MHz": 0.186, "highest_NQR_line_MHz": 0.143}, "H2": {"Vzz_1e21_V_per_m2": 2.7, "asymmetry": 0.08, "isotope": "2H", "quadrupole_coupling_size_MHz": 0.187, "highest_NQR_line_MHz": 0.144}, "H3": {"Vzz_1e21_V_per_m2": 2.73, "asymmetry": 0.1, "isotope": "2H", "quadrupole_coupling_size_MHz": 0.188, "highest_NQR_line_MHz": 0.146}, "H4": {"Vzz_1e21_V_per_m2": 2.72, "asymmetry": 0.08, "isotope": "2H", "quadrupole_coupling_size_MHz": 0.188, "highest_NQR_line_MHz": 0.144}, "H5": {"Vzz_1e21_V_per_m2": 2.84, "asymmetry": 0.09, "isotope": "2H", "quadrupole_coupling_size_MHz": 0.196, "highest_NQR_line_MHz": 0.151}, "H6": {"Vzz_1e21_V_per_m2": 2.88, "asymmetry": 0.09, "isotope": "2H", "quadrupole_coupling_size_MHz": 0.199, "highest_NQR_line_MHz": 0.154}, "H7": {"Vzz_1e21_V_per_m2": 2.94, "asymmetry": 0.04, "isotope": "2H", "quadrupole_coupling_size_MHz": 0.203, "highest_NQR_line_MHz": 0.154}, "H8": {"Vzz_1e21_V_per_m2": 2.92, "asymmetry": 0.08, "isotope": "2H", "quadrupole_coupling_size_MHz": 0.202, "highest_NQR_line_MHz": 0.155}, "H9": {"Vzz_1e21_V_per_m2": 2.86, "asymmetry": 0.07, "isotope": "2H", "quadrupole_coupling_size_MHz": 0.198, "highest_NQR_line_MHz": 0.152}, "H10": {"Vzz_1e21_V_per_m2": 2.91, "asymmetry": 0.08, "isotope": "2H", "quadrupole_coupling_size_MHz": 0.201, "highest_NQR_line_MHz": 0.155}, "H11": {"Vzz_1e21_V_per_m2": 2.9, "asymmetry": 0.06, "isotope": "2H", "quadrupole_coupling_size_MHz": 0.2, "highest_NQR_line_MHz": 0.153}, "H12": {"Vzz_1e21_V_per_m2": 3.24, "asymmetry": 0.16, "isotope": "2H", "quadrupole_coupling_size_MHz": 0.224, "highest_NQR_line_MHz": 0.177}, "Mo": {"Vzz_1e21_V_per_m2": -8.56, "asymmetry": 0.55, "isotope": "95Mo", "quadrupole_coupling_size_MHz": 4.55, "highest_NQR_line_MHz": 1.3}, "C1": {"Vzz_1e21_V_per_m2": 1.62, "asymmetry": 0.64}, "C2": {"Vzz_1e21_V_per_m2": -2.91, "asymmetry": 0.32}, "C3": {"Vzz_1e21_V_per_m2": 4.67, "asymmetry": 0.12}, "C4": {"Vzz_1e21_V_per_m2": 3.41, "asymmetry": 0.58}, "C5": {"Vzz_1e21_V_per_m2": -2.93, "asymmetry": 0.7}, "C6": {"Vzz_1e21_V_per_m2": 2.51, "asymmetry": 0.33}, "C7": {"Vzz_1e21_V_per_m2": 2.48, "asymmetry": 0.39}, "C8": {"Vzz_1e21_V_per_m2": 2.75, "asymmetry": 0.12}, "C9": {"Vzz_1e21_V_per_m2": 3.36, "asymmetry": 0.11}, "C10": {"Vzz_1e21_V_per_m2": -3.54, "asymmetry": 0.26}, "C11": {"Vzz_1e21_V_per_m2": 1.99, "asymmetry": 0.34}, "C12": {"Vzz_1e21_V_per_m2": 1.89, "asymmetry": 0.38}, "C13": {"Vzz_1e21_V_per_m2": 3.27, "asymmetry": 0.09}, "C14": {"Vzz_1e21_V_per_m2": -1.5, "asymmetry": 0.89}, "C15": {"Vzz_1e21_V_per_m2": -3.77, "asymmetry": 0.25}, "O1": {"Vzz_1e21_V_per_m2": 17.4, "asymmetry": 0.67, "isotope": "17O", "quadrupole_coupling_size_MHz": 10.7, "highest_NQR_line_MHz": 3.0}, "O2": {"Vzz_1e21_V_per_m2": 12.9, "asymmetry": 0.08, "isotope": "17O", "quadrupole_coupling_size_MHz": 7.99, "highest_NQR_line_MHz": 2.39}, "O3": {"Vzz_1e21_V_per_m2": 2.64, "asymmetry": 0.96, "isotope": "17O", "quadrupole_coupling_size_MHz": 1.63, "highest_NQR_line_MHz": 0.435}, "O4": {"Vzz_1e21_V_per_m2": 14.5, "asymmetry": 0.68, "isotope": "17O", "quadrupole_coupling_size_MHz": 8.98, "highest_NQR_line_MHz": 2.51}, "O5": {"Vzz_1e21_V_per_m2": 12.4, "asymmetry": 0.12, "isotope": "17O", "quadrupole_coupling_size_MHz": 7.65, "highest_NQR_line_MHz": 2.29}, "O6": {"Vzz_1e21_V_per_m2": 2.67, "asymmetry": 0.91, "isotope": "17O", "quadrupole_coupling_size_MHz": 1.65, "highest_NQR_line_MHz": 0.443}}}, "structure": {"cell": {"a": 9.09, "b": 9.734, "c": 10.238, "alpha": 63.86, "beta": 64.25, "gamma": 89.76}, "sites": [["N", "2i", 0.1767, 0.096, 0.4777], ["N", "2i", 0.2194, 0.2116, 0.3204], ["H", "2i", -0.0151, 0.1966, 0.5578], ["H", "2i", 0.0213, 0.379, 0.7034], ["H", "2i", 0.0604, 0.4725, 0.2482], ["H", "2i", 0.1434, 0.502, 0.7247], ["H", "2i", 0.2158, 0.2739, 0.758], ["H", "2i", 0.2257, 0.8921, 0.1744], ["H", "2i", 0.2292, 0.4306, 0.0635], ["H", "2i", 0.2426, 0.6167, 0.3342], ["H", "2i", 0.3492, 0.0642, 0.8674], ["H", "2i", 0.3523, 0.6154, 0.766], ["H", "2i", 0.3614, 0.7957, 0.0289], ["H", "2i", 0.4123, 0.2977, 0.4881], ["Mo", "2i", 0.3366, 0.9252, 0.4985], ["C", "2i", 0.0203, 0.003, 0.2314], ["C", "2i", 0.0161, 0.2228, -0.003], ["C", "2i", 0.0162, 0.4421, 0.7707], ["C", "2i", 0.0472, 0.1028, 0.5961], ["C", "2i", 0.0555, 0.8764, 0.8305], ["C", "2i", 0.1604, 0.1981, 0.8907], ["C", "2i", 0.1674, 0.9828, 0.1218], ["C", "2i", 0.236, 0.0792, 0.9529], ["C", "2i", 0.3451, 0.4203, 0.9773], ["C", "2i", 0.3556, 0.1987, 0.2131], ["C", "2i", 0.3578, 0.6083, 0.2447], ["C", "2i", 0.4135, 0.5232, 0.8096], ["C", "2i", 0.4251, 0.7084, 0.0764], ["C", "2i", 0.4252, 0.3039, 0.0369], ["C", "2i", 0.4366, 0.4898, 0.3029], ["O", "2i", 0.0624, 0.6633, 0.0545], ["O", "2i", 0.1953, 0.8551, 0.7284], ["O", "2i", 0.2437, 0.7882, 0.4814], ["O", "2i", 0.3626, 0.39, 0.4673], ["O", "2i", 0.4344, 0.0881, 0.2638], ["O", "2i", 0.4715, 0.1237, 0.5117]], "relaxed_in": "r²SCAN+rVV10", "starting_structure": "a measured one from the Crystallography Open Database"}, "ground_state": {"method": "r²SCAN+rVV10", "program": "dft", "energy_above_hull_meV_per_atom": 258, "magnetic_order": "none"}, "notes_on_the_results": {"notes": ["By Löwdin's projections, N1's p orbital along the axis of Vzz holds 1.08 electrons, and the two across it 1.37 each on average; N2's p orbital along the axis of Vzz holds 0.98 electrons, and the two across it 1.42 each on average. These counts move charge from anions to cations, so they compare only between sites with like neighbours, and to about 0.03 electron. In our tests such counts followed large changes of a gradient, but not always those of about 10%.", "Where the asymmetry is near 1, Vzz's sign and axis say little.", "The remaining notes are on the crystal's structure and ground state.", "In our tests on crystals of molecules, so narrow a gap in r²SCAN+rVV10 was typically 25 to 40% narrower than HSE06's."]}, "run_times": {"this_property": ["r²SCAN+rVV10 single point with electric field gradients (72 atoms, 4×4×4 k-mesh): 60 s on 16 vCPUs (Intel Xeon).", "r²SCAN+rVV10 single point (72 atoms, 4×4×4 k-mesh): 1.9 min on 16 vCPUs (Intel Xeon).", "Together these used 46 vCPU-minutes."]}}